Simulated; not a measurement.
{"formula": "Li7CmO6", "space_group": "P1", "property": "magnetic ordering temperature, exchange couplings and magnons", "method": {"name": "r²SCAN fit to collinear orders' energies, with a classical Monte Carlo", "program": "The DFT code and UppASD 6.0.2", "known_error": "Our tests had too few crystals with such spins to give its error."}, "notes": ["The couplings are from the energies of collinear orders, with the relaxed crystal held. 17 runs were made, in cells of up to 56 atoms. The k-meshes have 36 to 80 points.", "The Curie–Weiss temperature is much rougher than an ordering temperature, and can have the wrong sign where couplings compete.", "With the same couplings, quantum spins S would have mean-field and Curie–Weiss temperatures (S + 1)/S times as large as these classical ones.", "The remaining notes are on the crystal's structure and ground state.", "Nearly all the compounds of Cm from which the hull is built are copies of like elements' compounds, so a missing competing phase is likelier than usual.", "A partly filled 5f shell has several states in r²SCAN, and a calculation can end in one that is up to 0.1 eV per atom above the lowest, with another gap and another ranking of the magnetic orders. An order of the 5f electrons can distort a crystal far more here than it really does: in our tests it strained a cubic one by 3.5%.", "The ground state's moments on curium are the spins alone, without the orbital moments that spin–orbit coupling brings. The real moments on curium, and their order, may be quite different, or they may vanish.", "r²SCAN puts the filled 5f levels of curium too high and the empty ones too low, so the real gap may be much wider than r²SCAN's, as it was by 1.5 to 2 eV in our tests of three dioxides.", "r²SCAN can choose the wrong magnetic order, or give one to a crystal that really has none."], "caution": "Some of these results are doubtful; see the notes after them.", "values": {"curie_temperature_K": null}, "structure": {"cell": {"a": 5.559, "b": 5.583, "c": 6.041, "alpha": 62.86, "beta": 89.42, "gamma": 61.21}, "sites": [["Li", "1a", 0, 0, 0], ["Li", "1a", 0.0106, 0.4649, 0.716], ["Li", "1a", 0.138, 0.4107, 0.3002], ["Li", "1a", 0.2423, 0.8532, 0.7174], ["Li", "1a", 0.4299, 0.2905, 0.001], ["Li", "1a", 0.643, 0.084, 0.7061], ["Li", "1a", 0.7378, 0.5518, 0.9972], ["Cm", "1a", 0.5094, 0.7035, 0.3614], ["O", "1a", 0.1286, 0.216, 0.0965], ["O", "1a", 0.3126, 0.5152, 0.6233], ["O", "1a", 0.3837, 0.5926, 0.1061], ["O", "1a", 0.594, 0.8238, 0.6209], ["O", "1a", 0.7412, 0.8462, 0.1004], ["O", "1a", 0.9082, 0.2343, 0.6209]], "relaxed_in": "r²SCAN", "starting_structure": "a guess, made by putting other elements into another crystal's structure, with its cell estimated from like compounds, by learned potentials and a fit to DFT's volumes"}, "ground_state": {"method": "r²SCAN", "program": "dft", "energy_above_hull_meV_per_atom": 51, "magnetic_order": "ferromagnetic"}, "notes_on_the_results": {"notes": ["Because of the f moments of Cm, none of the figures below is given as a value.", "They are fitted to E = −Σ J e·e over pairs of unit vectors, so a positive J favours parallel spins. There are 7 couplings, out to 8.2 Å, which take in those of longer bonds. The fit misses the energies by 0.02 meV per spin, where those energies span 13 meV per spin. The spins are Cm 5.0 μB, by the orders' net moments. Spin–orbit coupling is left out, and the functional describes the f moments of Cm badly, so what follows may be far from the truth.", "The chief couplings in meV, each with the first atom's number of such neighbours: Cm–Cm +0.37 (2 at 5.56 Å), +0.45 (2 at 5.58 Å), +0.84 (2 at 5.67 Å), +2.52 (2 at 6.04 Å), +2.99 (2 at 6.07 Å), +0.21 (2 at 6.21 Å), +0.06 (2 at 8.17 Å).", "All of one atom's couplings add up to: Cm +14.9 meV.", "In the model this order is stable against every small turn, so no spiral, canting or other order lies lower.", "In a classical Monte Carlo (UppASD) it orders at 42 K, against 58 K in mean field. The Curie–Weiss temperature is +58 K for these classical spins.", "Magnons, by UppASD's linear spin-wave theory without anisotropy: their band is 11 meV wide, and the stiffness D of ħω = Dq² is 28 meV Å², the geometric mean of three principal values that run from 12 to 67. That is an exchange stiffness A of 0.40 pJ/m.", "The remaining notes are on the crystal's structure and ground state.", "The crystal's relaxation began in space group R3 with 14 atoms in the primitive cell, and didn't keep that symmetry."]}, "run_times": {"this_property": ["r²SCAN single point, 17 runs (spin-polarised): from 76 s (28 atoms, 80 k-points) to 5.1 min (56 atoms, 48 k-points) on 16 vCPUs, summing to 49 min.", "UppASD, classical Heisenberg Monte Carlo temperature scan with the model's ground state and spin waves (2 spins and 14 couplings per cell, supercells of some thousands of spins): 16 s on 16 vCPUs (AMD EPYC).", "Together these used 13 vCPU-hours."]}}